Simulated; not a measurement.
{"formula": "YCu2F8", "space_group": "I422", "property": "Bader charges", "method": {"name": "r²SCAN, with Bader's analysis of the density", "program": "our DFT code", "known_error": "In our tests on over 100 crystals, our DFT code's and VASP's mean charges of an element differed by 0.01 e in the median, and by about 0.3 e at most, in perchlorates, where our DFT code's match a calculation with all the electrons."}, "notes": ["A Bader charge is not an oxidation state: in a salt it's usually smaller, and in an alloy it also counts how the atoms share the space.", "Our own script averages the atoms' charges, and gives any maximum of the density on a bond between two like atoms of a non-metal or metalloid to those atoms.", "Electrons between the atoms, as in an electride, count as an atom's unless the density has a maximum there.", "The remaining notes are on the crystal's structure and ground state.", "Without a U, r²SCAN can turn an insulating oxide or halide with moments into a metal.", "r²SCAN can give a metal moments that are too large, or that the real one lacks, and can choose the wrong order."], "caution": "The crystal's structure or ground state is in some doubt; see the notes after the results.", "structure": {"cell": {"a": 5.345, "c": 10.095}, "sites": [["Y", "2a", 0, 0, 0], ["Cu", "4d", 0, 0.5, 0.25], ["F", "16k", 0.1596, 0.3146, 0.8749]], "relaxed_in": "r²SCAN", "starting_structure": "a calculated one from the Alexandria database"}, "values": {"mean_charges_e": {"Y": 2.43, "Cu": 1.51, "F": -0.68}, "mean_basin_volumes_Å3": {"Y": 11.7, "Cu": 9.4, "F": 13.8}}, "ground_state": {"method": "r²SCAN", "program": "our DFT code", "energy_above_hull_meV_per_atom": 93, "magnetic_order": "ferromagnetic", "kind_of_order_is_decided_in_this_method": false}, "notes_on_the_results": {"notes": ["The basins leave out 2% of the cell, where the density is under 0.001 electrons per bohr³.", "The remaining notes are on the crystal's structure and ground state.", "The magnetic order is undecided, since the lowest states are too close to rank with confidence.", "The ground state's Fermi level lies about 0.3 eV above a gap of about 0.4 eV, with 1 electron between them for every 11 atoms, and about 0.2 eV below a gap of about 0.9 eV, with 1 hole between them for every 11 atoms."]}, "run_times": {"this_property": ["Our DFT code, r²SCAN single point with Bader charges (11 atoms, 1,024 k-points, spin-polarised): 48 s on 16 vCPUs (AMD EPYC)."]}}